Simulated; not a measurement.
{"formula": "Sr5P4", "space_group": "Cmce", "property": "relaxed structure and formation energy", "method": {"name": "r²SCAN+rVV10", "program": "dft", "known_error": "On compounds with a large volume per atom in our tests, it missed measured formation enthalpies by 0.06 eV per atom and volumes by 1.7% on average. Its competing phases and elements may have used one too. Put on one zero, their energies agreed within 0.13 meV per atom in nine of ten, but about one magnetic run in fifty ended in another state."}, "notes": ["A learned potential took the relaxation's first steps, and DFT finished it. No distortion of lower symmetry was looked for, except any that an order of spins or orbitals brings, so the crystal may be unstable against one.", "The hull is built from a list of measured and predicted phases of these elements, in the same method. Most of those were relaxed by a learned potential and then loosely by DFT, which in a few left the potential's cell as it was.", "A label such as Sr1 counts that element's sites, in the structure's order.", "The formation energy is relative to fcc Sr (ferromagnetic in r²SCAN+rVV10, unlike the real metal; the moments lower that metal by about 8 meV per Sr atom) and black P (measured enthalpies usually start from red P or else from white P, which lies higher)."], "caution": "Some of these results are doubtful; see the notes after them.", "values": {"formation_energy_eV_per_atom": -1.302, "energy_above_hull_meV_per_atom": 0, "cohesive_energy_eV_per_atom": 3.96, "band_gap_eV": 1.03, "gap_is_direct": false, "least_direct_gap_eV": 1.38, "density_g_per_cm3": 3.76, "volume_Å3_per_atom": 27.55, "magnetic_order": "none", "dimensions_of_bonding": 3, "is_polar": false, "nearest_neighbours_Å": {"P–P": 2.31, "Sr–P": 3.03}, "neighbours": {"Sr1": "6 P (2 at 3.09, 2 at 3.25 and 2 at 3.27 Å) [SrP₆ octahedron]", "Sr2": "6 P at 3.03 to 3.48 Å", "P1": "7 Sr (2 at 3.03 and 5 at 3.09 Å)", "P2": "1 P at 2.31 Å and 8 Sr at 3.18 to 3.48 Å"}, "shortest_distances_of_other_pairs_Å": {"Sr–Sr": 3.52}, "lowest_mixture_of_other_formulas": [{"formula": "Sr3P2", "space_group": "I-42d", "share_of_atoms": 0.556, "formation_energy_eV_per_atom": -1.271, "structure_is_from": "the Materials Project"}, {"formula": "SrP", "space_group": "P-62m", "share_of_atoms": 0.444, "formation_energy_eV_per_atom": -1.258, "structure_is_from": "the Materials Project"}], "energy_above_that_mixture_meV_per_atom": -37}, "structure": {"cell": {"a": 15.729, "b": 7.918, "c": 7.963}, "sites": [["Sr", "4a", 0, 0, 0], ["Sr", "16g", 0.147, 0.1686, 0.3365], ["P", "8d", 0.1963, 0, 0], ["P", "8f", 0, 0.103, 0.6025]], "relaxed_in": "r²SCAN+rVV10", "before_relaxation": {"source": "a guess, made by putting other elements into another crystal's structure, and relaxing or resizing it with learned potentials", "space_group": "Cmce", "cell": {"a": 15.781, "b": 7.944, "c": 8.001}, "sites": [["Sr", "4a", 0, 0, 0], ["Sr", "16g", 0.1465, 0.1703, 0.3349], ["P", "8d", 0.1969, 0, 0], ["P", "8f", 0, 0.1034, 0.6029]]}}, "notes_on_the_results": {"notes": ["Through its 6 P, Sr1 shares faces with 8 Sr, and corners with 16 Sr (Sr–P–Sr 119 to 143°). Through its 6 P, Sr2 shares faces with 4 Sr, edges with 7 Sr, and corners with 13 Sr (Sr–P–Sr 113 to 151°).", "Another structure of this formula, one built by analogy with a form of Ba₅P₄, in space group Pnma, is level with the crystal, and has nearly the same volume.", "The relaxed crystal is itself among the listed phases, one built by analogy with a form of Ba₅P₄.", "No moments survive from a start with parallel spins.", "The band gap is indirect, from Γ to the zone-boundary point k = (0, 0, 0.5). The least direct gap lies at a point near k = (0, 0.23, 0.18). Here k is in the reciprocal axes of the conventional cell.", "At its size, the gap in r²SCAN+rVV10 is typically 20 to 40% too narrow, by our tests, and can be under half the real one."]}, "run_times": {"relaxation_and_ground_state": ["The learned potential PET-MAD, first guess at the structure, which DFT may not use (18 atoms): 16 s on 4 vCPUs (AMD EPYC).", "r²SCAN+rVV10 single point (18 atoms, 3×3×3 k-mesh, spin-polarised): 24 s on 4 vCPUs (AMD EPYC).", "r²SCAN+rVV10 single point (18 atoms, 90 k-points): 9 s on 16 vCPUs (AMD EPYC).", "r²SCAN+rVV10 relaxation (18 atoms, 3×3×3 k-mesh, 5 steps): 9 s on 16 vCPUs (AMD EPYC).", "r²SCAN+rVV10 single point with band energies, 3 runs (18 atoms, 3×3×3 k-mesh): from 9 s (bands at 11 k-points) to 12 s (bands at 52 k-points) on 16 vCPUs, summing to 32 s.", "Together these used 16 vCPU-minutes."]}}